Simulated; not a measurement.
{"formula": "Ca2IrGa", "space_group": "R3m", "property": "plasma frequency and Fermi velocity", "method": {"name": "r²SCAN+rVV10", "program": "The DFT code and BoltzTraP2 26.3.1", "known_error": "In our tests on 28 metals, its plasma frequencies missed the measured ones by 13% in the median and were mostly too high, most of all in the magnets Fe and FeSn, at 1.7 and 2.6 times the measured."}, "notes": ["BoltzTraP2 interpolated the bands from 1404 irreducible k-points. The sums over the Fermi surface are at 300 K, without spin–orbit coupling. The plasma frequency is Drude's, unscreened. All electrons are taken to have one mean free path λ, which isn't calculated. Correlations that make electrons heavier are left out."], "values": {"plasma_frequency_eV": 3.89, "rms_fermi_velocity_1e5_m_per_s": 5.09, "resistivity_times_mean_free_path_1e-16_ohm_m2": 17.6, "lowest_plasma_frequency_eV": 3.72, "highest_plasma_frequency_eV": 3.98, "resistivity_times_mean_free_path_along_best_axis_1e-16_ohm_m2": 17.4, "resistivity_times_mean_free_path_along_worst_axis_1e-16_ohm_m2": 18.0}, "structure": {"cell": {"a": 4.24, "c": 21.619}, "sites": [["Ca", "3a", 0, 0, 0], ["Ca", "3a", 0, 0, 0.173], ["Ir", "3a", 0, 0, 0.4195], ["Ga", "3a", 0, 0, 0.7533]], "relaxed_in": "r²SCAN+rVV10", "starting_structure": "a calculated one from the Alexandria database"}, "ground_state": {"method": "r²SCAN+rVV10", "program": "dft", "energy_above_hull_meV_per_atom": 64, "magnetic_order": "none"}, "notes_on_the_results": {"notes": ["The plasma frequency is 3.98 eV in the ab plane and 3.72 along c, with a root mean square of 3.89. On their own k-mesh, these sums have 0.63 states per eV and atom at the Fermi level.", "The resistivity times λ is 17.4 × 10⁻¹⁶ Ω m² in the ab plane and 18.0 along c, with a harmonic mean of 17.6."]}, "run_times": {"this_property": ["r²SCAN+rVV10 single point with band energies, 2 runs (4 atoms, 500 k-points): 12 s (bands at 98 k-points) and 14 s (bands at 213 k-points) on 4 vCPUs (AMD EPYC).", "r²SCAN+rVV10 single point with band energies, 5 runs (4 atoms, 500 k-points): from 7 s (bands at 320 k-points) to 15 s (bands at 1,404 k-points) on 16 vCPUs (AMD EPYC), summing to 49 s.", "BoltzTraP2, band interpolation and Boltzmann transport, 4 runs (4 atoms, 3 bands): from 6 s (98 irreducible k-points) to 14 s (1,404 irreducible k-points) on 4 vCPUs (AMD EPYC), summing to 33 s.", "Together these used 17 vCPU-minutes."]}}